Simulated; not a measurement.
{"formula": "Mg2NiIn8", "space_group": "P4/mmm", "property": "plasma frequency and Fermi velocity", "method": {"name": "r²SCAN", "program": "The DFT code and BoltzTraP2 26.3.1", "known_error": "In our tests on 28 metals, its plasma frequencies missed the measured ones by 13% in the median and were mostly too high, most of all in the magnets Fe and FeSn, at 1.7 and 2.6 times the measured."}, "notes": ["BoltzTraP2 interpolated the bands from 1320 irreducible k-points. The sums over the Fermi surface are at 300 K, without spin–orbit coupling. The plasma frequency is Drude's, unscreened. All electrons are taken to have one mean free path λ, which isn't calculated. Correlations that make electrons heavier are left out."], "structure": {"cell": {"a": 4.494, "c": 12.421}, "sites": [["Mg", "2g", 0, 0, 0.3104], ["Ni", "1a", 0, 0, 0], ["In", "2e", 0, 0.5, 0.5], ["In", "2h", 0.5, 0.5, 0.3052], ["In", "4i", 0, 0.5, 0.1211]], "relaxed_in": "r²SCAN", "starting_structure": "a calculated one from the Alexandria database"}, "values": {"plasma_frequency_eV": 6.73, "rms_fermi_velocity_1e5_m_per_s": 9.73, "resistivity_times_mean_free_path_1e-16_ohm_m2": 11.4, "lowest_plasma_frequency_eV": 6.05, "highest_plasma_frequency_eV": 7.05, "resistivity_times_mean_free_path_along_best_axis_1e-16_ohm_m2": 10.7, "resistivity_times_mean_free_path_along_worst_axis_1e-16_ohm_m2": 13.0}, "ground_state": {"method": "r²SCAN", "program": "dft", "energy_above_hull_meV_per_atom": 35, "magnetic_order": "none"}, "notes_on_the_results": {"notes": ["The plasma frequency is 7.05 eV in the ab plane and 6.05 along c, with a root mean square of 6.73. On their own k-mesh, these sums have 0.42 states per eV and atom at the Fermi level.", "The resistivity times λ is 10.7 × 10⁻¹⁶ Ω m² in the ab plane and 13.0 along c, with a harmonic mean of 11.4."]}, "run_times": {"this_property": ["r²SCAN single point with band energies (11 atoms, 196 k-points, bands at 44 k-points): 21 s on 4 vCPUs (AMD EPYC).", "r²SCAN single point with band energies, 8 runs (11 atoms, 196 k-points): from 11 s (bands at 320 k-points) to 43 s (bands at 1,320 k-points) on 16 vCPUs (AMD EPYC), summing to 2.7 min.", "BoltzTraP2, band interpolation and Boltzmann transport, 5 runs (11 atoms, 9 bands): from 9 s (44 irreducible k-points) to 28 s (1,320 irreducible k-points) on 4 vCPUs (AMD EPYC), summing to 94 s.", "Together these used 51 vCPU-minutes."]}}